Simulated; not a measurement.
{"formula": "LaPS4", "space_group": "I4_1/acd", "property": "point defect", "of": {"defect": "Y on La's site", "site": ["La", "8a", 0, 0.25, 0.375]}, "method": {"name": "r²SCAN+rVV10 supercell at one k-point, searched from several starting structures in PBEsol, corrected for its size, and set against HSE06's band edges", "program": "VASP 6.6.1, with our DFT code for the band edges and the permittivity, and pydefect 0.10.1 for the correction", "known_error": "This sort of defect wasn't checked systematically, but donors' levels deeper than 0.1 eV were 0.4 eV from measured ones on average, and anion vacancies' 0.6 eV; formation energies were 0.5 eV off for Schottky and Frenkel pairs, nearly all in halides, and a like calculation of neutral oxygen vacancies was 0.8 eV off."}, "notes": ["Charges from +2 to −2 were calculated, in a supercell of 48 atoms whose images lie 11.0 Å apart. There, at one mean-value k-point, away from Γ, VASP relaxed 16 defect structures with PBEsol, and then, with r²SCAN+rVV10, the best at each charge that the defect held. A relaxation stops, often at its first step in the second functional, once it is predicted to gain under 4 meV more in the first or 8 meV in the second, and that gain is counted. One that runs out of steps may have up to 50 meV left. The size correction (after Kumagai and Oba) uses a static permittivity of 9.0 to 10.7 by axis. Of two sites it is on the one that is lowest at a charge of 0, by 0.02 eV in PBEsol. Its other charges were started only there, and on another site its levels may differ.", "An electron that might trap itself beside it wasn't sought. Only the nearest neighbours are listed, so longer bonds may be left out. HSE06 often makes so wide a gap too narrow, by a few tenths of an eV or, in the widest, by over 2 eV, so levels may lie further from one edge or both than is given, and one just inside the true gap may be missed. The edges' error also passes into the formation energies of charged states, and of those with a shallow or localised carrier.", "The remaining notes are on the crystal's structure and ground state.", "The gap in r²SCAN+rVV10 is typically 20 to 30% too narrow, by our tests."], "caution": "Some of these results are doubtful; see the notes after them.", "values": {"host_band_gap_eV": 3.54, "stable_charges": [0], "transition_levels": [], "formation_energy_with_fermi_level_at_valence_band_top_eV": {"0": 0.04}, "formation_energy_with_fermi_level_in_mid_gap_eV": 0.04, "growth_for_these_energies": {"favours_the_defect": "most", "chemical_potentials_from_elements_at_0_K_eV": {"Y": -6.11, "La": -6.69}, "in_equilibrium_with": ["solid YPS₄ from the Materials Project"]}}, "structure": {"origin_choice": 2, "cell": {"a": 11.003, "c": 19.516}, "sites": [["La", "8a", 0, 0.25, 0.375], ["La", "8b", 0, 0.25, 0.125], ["P", "16e", 0.0363, 0, 0.25], ["S", "32g", 0.0703, 0.0017, 0.8356], ["S", "32g", 0.095, 0.112, 0.0018]], "relaxed_in": "r²SCAN+rVV10", "starting_structure": "a calculated one from the Materials Project"}, "ground_state": {"method": "r²SCAN+rVV10", "program": "our DFT code", "energy_above_hull_meV_per_atom": 0, "magnetic_order": "none"}, "notes_on_the_results": {"notes": ["Aligned by the mean electrostatic potential, HSE06's valence-band top lies 0.39 eV below r²SCAN+rVV10's, and its conduction-band bottom 0.28 eV above r²SCAN+rVV10's, whose gap is 2.86 eV with the supercell's settings. Unless it is said below, a deep level stays put while those edges move, so its depth changes by that edge's shift.", "At a charge of 0, it has 8 S at 2.82 to 3.03 Å, where La had 8 S at 2.94 to 3.09 Å. At a charge of +1 the defect has the localised hole. It is shared by two S, which close from 3.59 to 3.04 Å and hold 39% of its orbital each.", "At a charge of +2 it or the atoms near it can rearrange, but the best such structure that was found misses being stable by 0.43 eV where it comes nearest: it has 7 S at 2.74 to 2.95 Å, where La had 8 S at 2.94 to 3.09 Å (of which 1 S is now 3.69 Å away), and lies 0.6 Å off the site, and one S atom has moved 1.1 Å off its site.", "The following capture's numbers are only for information, and aren't settled, since the energy of one of its two charges isn't. At a charge of +1 the defect can capture an electron from the conduction-band bottom, which frees 3.16 eV. The atoms then move, by 4.8 amu^½ Å in mass-weighted distance, and give 0.79 eV to phonons, so the emission peaks at 2.37 eV. Of that relaxation, 0.16 eV is the correction for the cell's size, mostly for the ions' polarisation beyond it. The motion and its forces are only those within the cell. By the forces that set off that motion, the phonons' mean energy is 34 meV, and so the Huang–Rhys factor is 23. That makes the band 0.39 eV wide at half its height in the cold, and 0.51 eV at 300 K. The two states' parabolas cross 1.8 eV up, which is the classical barrier to capture without light. Any error in HSE06's gap passes into these energies.", "Much of the conduction-band bottom lies on La, whose 4f levels r²SCAN+rVV10 misplaces, so the defect's levels are less sure than usual.", "A hole traps itself beside it by 0.38 eV, and in the perfect crystal by 0.26 eV, so the defect hardly binds it, and the energy and levels at a charge of +1 aren't counted.", "These numbers aren't settled, and are only for information. With the Fermi level at the valence-band top, the formation energy came out at 0.10 eV at a charge of +2 and −0.33 eV at +1. A localised carrier's energy is from an orbital of the distorted cell without it, and moves with its band edge from r²SCAN to HSE06. Counted from the valence-band top, the runs put the level (+1/0) at 0.38 eV.", "The remaining notes are on the crystal's structure and ground state.", "Learned potentials relaxed some other structures of this formula and put them higher, and DFT didn't calculate them, so one may still be lower."]}, "run_times": {"this_property": ["Our DFT code, r²SCAN single point (48 atoms, 2×2×2 k-mesh): 24 s on 4 vCPUs (AMD EPYC).", "Our DFT code, r²SCAN single point (48 atoms, 32 k-points): 17 s on 16 vCPUs (AMD EPYC).", "Our DFT code, r²SCAN single point with band energies, 4 runs (48 atoms): from 15 s (2×2×2 k-mesh, bands at 11 k-points) to 32 s (2×2×2 k-mesh, bands at 32 k-points) on 16 vCPUs (AMD EPYC), summing to 81 s.", "Our DFT code, HSE06 single point with band energies (48 atoms, 9 k-points, bands at 2 k-points): 6.1 min on 32 vCPUs (AMD EPYC).", "Our DFT code, r²SCAN DFPT Γ-point phonons, permittivity and Born charges with their ground state (48 atoms, 16 k-points, further k-points of its own for the field's response): 2.8 min on 16 vCPUs (AMD EPYC).", "pydefect, finite-size charge corrections, 20 runs: 2 to 4 s each on 4 vCPUs (AMD EPYC), summing to 49 s.", "Its runs, timed or not, include those on the perfect crystal, and any on an element, but not those behind its hull of competing phases."]}}